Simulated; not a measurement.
{"series": "The residual resistivity of NiAl (CsCl type) with Sn on sites of Al", "what_changes": "their number", "about": "These values are gathered from the members' own records, and the series may have further members that aren't given here. A pair of members is compared in the methods that have both. The methods disagree on it if two put it in opposite orders, each by more than any stated margin, and it's otherwise too close to tell if one is within that margin. Signs are counted likewise. A percentage is null where the mean size is within the margin. Agreement between methods doesn't show that they're right.", "quantities": [{"quantity": "the residual resistivity, in µΩ·cm", "methods_and_checks": ["The Kubo–Greenwood formula on plane-wave DFT in VASP, with our own extrapolation from an added scattering rate η to none, in three random supercells of about 200 sites, with their atoms at rest after relaxations by a learned potential and then PBEsol. The cells' scatter leaves a value unsure by several per cent or more, in all the methods alike, so close members' order is unsure. We didn't calculate whether a crystal would hold so much disorder. We compared about 680 of our results with about 3 defects for each 100 sites, in PBEsol, with the dilute limit by another method and program, which they needn't match exactly. In hosts with ample carriers, about 530 defects with no spin gave a median of 0.99 times that limit, with four fifths between 0.78 and 1.22 times, and all between 0.3 and 2.5. Another 70 weak scatterers, whose limit is under 5 µΩ·cm, gave 0.8 to 2.3 times, and 34 that were run with spin 0.2 to 1.9. In semimetals and other hosts with few carriers, 46 gave 0.1 to 3.3 times. That leaves out the cases that we call unresolved and ten whose guests lay in another place, and no larger amount was compared. The functionals share these errors, so their spread is no bound on them. This method narrowly passed its lab check on crystals. r²SCAN (or PBEsol, for three with moments) was off by a factor of 1.32 on average, where our limit for passing is 1.35, against the measured residual resistivities of 21 crystals with 2 to 26% of vacancies or solutes. It gave 0.6 to 1.3 times the measured value, but 3.5 times for one nitride whose perfect crystal is unstable. It put in the right order all ten pairs that differ only in amount, and whose measured values differ by over 20%. None had interstitials or exchanged atoms, and none was of NiAl, TiN, Ru, Mo, Rh or Ir."], "members": [{"member": "6.1 for each 100 of all its sites, which is 12% of its Al sites", "r²SCAN": 4.5, "PBEsol": 4.5, "LDA": 4.5}, {"member": "11.8 for each 100 of all its sites, which is 24% of its Al sites", "r²SCAN": 9.4, "PBEsol": 9.4, "LDA": 9.4}, {"member": "25.0 for each 100 of all its sites, which is 50% of its Al sites", "note": "In the relaxation up to 21% of a cell's atoms on sites moved by over 0.6 Å, so the lattice has partly rebuilt itself, and the name says only how it began. A cell changed its shape by 6%, which a film's surroundings might not allow.", "r²SCAN": 37.4, "PBEsol": 37.6, "LDA": 37.6}], "agreement": {"margin": 2.0, "all methods": {"on_each_member's_sign": {"agree": 3, "disagree": 0}, "on_each_pair's_order": {"agree": 3, "disagree": 0}}, "PBEsol against r²SCAN": {"on_each_member's_sign": {"agree": 3, "disagree": 0}, "on_each_pair's_order": {"agree": 3, "disagree": 0}, "mean_difference": 0.0667, "mean_absolute_difference_as_percent_of_the_mean_size": 0.4, "mean_absolute_difference_in_changes_between_members_as_percent_of_their_mean_size": 0.6}, "LDA against r²SCAN": {"on_each_member's_sign": {"agree": 3, "disagree": 0}, "on_each_pair's_order": {"agree": 3, "disagree": 0}, "mean_difference": 0.0667, "mean_absolute_difference_as_percent_of_the_mean_size": 0.4, "mean_absolute_difference_in_changes_between_members_as_percent_of_their_mean_size": 0.6}}}]}